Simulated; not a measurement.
{"material": "amorphous SiO₂/largely crystalline HfO₂ with an oxide layer of 50% In and 50% Ti", "family": "dipole layers between amorphous silica and largely crystalline hafnia", "design": {"dopant": "In", "codopant": "Ti", "share": 50}, "added_cations_1e14_per_cm2": {"In": 3.63, "Ti": 3.63}, "method": "Learned potentials made this structure. NEP89 quenched the two films, and PET-MAD relaxed them, and then, with every mass set to 25 u, melted the middle of the stack at 5000 K, held it at 3200 K for 4.5 ps, cooled it to 1400 K in 9 ps and then to 100 K, and relaxed it. r²SCAN at 500 eV (PAW, Γ point, dipole correction) then relaxed it for up to 12 steps, towards 0.12 eV/Å. Atoms tagged 0 stayed where the potentials put them, and those tagged 2 moved as one body. The undoped stacks' and crystalline oxides' values were calculated beforehand in the DFT code, with the same PAW files. A threshold shift is the vacuum step of a blank, which is the same stack with a layer of HfO₂, less this stack's.", "check_against_measurements": "This method missed its check: for six elements, differences between mean shifts were 0.32 V off, where 0.25 was allowed and predicting no change gives 0.44. That supports a large change's direction, and not its size. The other quantities are unchecked. No measured shift was compared for In. Measured with Ti alone, in other stacks: about +0.25 V for 1 nm of its oxide (Maeng et al., Applied Physics Letters 96, 082905, 2010).", "limits": "There is no silicon channel, gate metal or fixed charge, and the layer was put at the interface by hand. The potentials have no explicit long-range electrostatics. PET-MAD's energies favour large dipoles more than r²SCAN's do, so it probably exaggerates differences between layers. The slab's free faces can set its gap. The melt's height is fixed by an assumed volume for each oxide, which the added thickness mostly repeats.", "note": "This is one small glass. Its step scatters from glass to glass by 0.6 to 1.2 V, depending on the layer, so only the mean of many is a prediction. A state's shares are as the DFT code divides it among the atoms, and another division would give other shares.", "zero_of_the_shifts": "The blank only adds HfO₂ to HfO₂, which should shift nothing, yet its vacuum step lies 0.26 ± 0.05 V from that of the stack with no layer, for an unknown cause. So the zero of these shifts is unsure by about that much, and those from the blank were mostly more negative than the measured ones. This layer's mean shift is negative from the blank and positive from the stack with no layer, so the calculation doesn't show which way it moves a threshold.", "threshold_shift_of_all_cells_V": {"mean": -0.048, "standard_error": 0.059, "cells": 126, "mean_from_the_stack_with_no_layer": 0.223}, "r2SCAN": {"vacuum_step_hafnia_less_silica_eV": -1.295, "slab_gap_eV": 2.717, "highest_filled_state_shares": {"O": 0.95, "Si": 0.0, "Hf": 0.05, "Ti": 0.0, "In": 0.0}, "lowest_empty_state_shares": {"O": 0.21, "Si": 0.0, "Hf": 0.02, "Ti": 0.76, "In": 0.0}, "threshold_shift_V": -0.074, "largest_force_left_eV_per_angstrom": 0.115, "dopants": {"In": {"effective_coordination_number": 4.57, "oxygen_bond_angstrom": 2.111, "share_of_its_oxygens_on_Si": 0.41, "share_of_its_oxygens_on_Hf": 0.59}, "Ti": {"effective_coordination_number": 4.2, "oxygen_bond_angstrom": 1.87, "share_of_its_oxygens_on_Si": 0.31, "share_of_its_oxygens_on_Hf": 0.56}}, "Si_O_Si_bridges": 41, "oxygens_on_one_Si": 14, "O_O_bonds": 0}, "structure_from_the_learned_potentials": {"cell_angstrom": [10.5, 10.5, 29.0], "elements": "O O Si O O O O Si Si O O Si O O O Si O O Si Si Si O O Si O O O Si O O Si Si O O O O O Si Si O O O Si Si O O Si O O Si O O O O O O O O O Si O Si Si O O O O Si Si O O Si Hf O O O Hf Hf O O O Hf O Hf O Hf Hf O O Hf Hf O O O O Hf O O O O Hf Hf O Hf Hf O O O O O O O O O Hf Hf Hf Hf O O O O O Hf O O Hf O O O O Hf O O O Hf Hf O O O Hf O O O O Ti O Ti O O O In O O In O O Ti O Ti O In O In O O", "tags": "1000101110101100011011011111001100111011010100010001010111100101000010001122121211112122222221222112121221121122111212221221111111121222112212211111111111111111111111", "positions_angstrom": [[10.415, 3.668, 9.989], [0.514, 7.755, 8.035], [7.578, 5.099, 6.074], [5.448, 2.96, 7.428], [9.858, 1.498, 11.227], [6.96, 9.418, 5.857], [0.19, 9.68, 10.573], [9.171, 4.648, 10.313], [2.631, 0.557, 9.468], [1.35, 4.02, 5.49], [10.32, 8.035, 12.494], [0.034, 3.964, 6.474], [1.339, 1.52, 9.545], [4.402, 9.464, 13.0], [3.249, 5.728, 5.72], [6.077, 6.374, 8.328], [7.47, 6.648, 5.5], [9.705, 6.068, 9.684], [0.617, 2.411, 10.708], [3.808, 7.034, 6.484], [6.338, 3.513, 10.332], [7.754, 4.096, 9.75], [5.039, 7.69, 5.655], [0.265, 1.647, 18.749], [1.544, 5.819, 12.516], [8.034, 10.213, 10.425], [6.598, 1.936, 10.351], [5.513, 5.91, 11.399], [6.71, 7.757, 7.761], [0.316, 5.029, 7.665], [6.682, 0.403, 9.834], [0.958, 9.004, 11.834], [4.504, 6.445, 7.858], [2.979, 3.756, 7.561], [7.814, 3.958, 14.49], [3.065, 0.151, 10.973], [8.93, 4.571, 11.93], [4.164, 3.02, 8.385], [8.909, 4.655, 13.53], [7.308, 6.756, 17.741], [4.05, 3.232, 5.237], [1.832, 6.013, 9.687], [5.555, 2.891, 5.822], [9.53, 0.27, 10.209], [9.461, 0.794, 8.668], [3.743, 1.508, 8.793], [9.966, 0.881, 7.138], [5.517, 10.114, 10.637], [0.534, 10.145, 6.826], [2.902, 4.169, 5.97], [2.411, 9.718, 8.565], [6.089, 6.329, 9.933], [6.595, 4.036, 5.31], [6.909, 1.03, 14.826], [0.008, 2.388, 6.862], [1.706, 2.395, 15.408], [6.2, 6.835, 12.503], [3.885, 6.02, 11.412], [2.141, 8.039, 11.267], [0.559, 6.25, 8.676], [9.084, 4.483, 5.908], [4.479, 0.111, 11.796], [1.488, 8.949, 7.48], [4.865, 3.793, 9.626], [8.576, 0.774, 6.328], [6.12, 1.372, 5.647], [6.996, 5.216, 7.609], [7.029, 0.372, 6.583], [2.346, 6.44, 11.179], [2.605, 8.134, 6.594], [6.599, 0.377, 8.207], [6.583, 7.89, 6.136], [3.878, 4.737, 16.307], [9.43, 5.31, 16.364], [6.418, 5.523, 23.755], [1.499, 0.275, 21.949], [3.492, 3.725, 19.582], [2.61, 9.022, 22.231], [5.592, 3.314, 16.264], [9.276, 3.773, 21.75], [7.673, 3.692, 17.862], [0.549, 6.576, 17.059], [0.687, 7.508, 15.191], [9.182, 3.86, 19.521], [3.976, 2.025, 23.719], [2.888, 9.548, 14.557], [0.024, 0.271, 23.336], [4.029, 0.275, 21.755], [9.224, 2.024, 23.71], [2.613, 2.024, 22.24], [7.86, 5.522, 22.227], [9.223, 5.527, 23.706], [6.419, 9.018, 23.755], [5.73, 5.933, 15.722], [1.167, 2.023, 23.763], [5.274, 0.269, 23.34], [4.026, 3.772, 21.756], [2.749, 5.527, 20.08], [0.294, 2.573, 20.024], [6.745, 3.77, 21.948], [3.31, 7.358, 19.344], [5.273, 7.27, 23.333], [1.514, 0.873, 18.067], [5.274, 3.771, 23.341], [7.862, 2.022, 22.233], [7.968, 5.422, 20.126], [5.362, 3.614, 19.25], [1.496, 3.773, 21.95], [4.78, 8.666, 18.559], [4.105, 8.113, 15.394], [9.274, 7.271, 21.744], [6.746, 0.271, 21.946], [4.259, 1.102, 17.686], [3.827, 3.946, 14.384], [6.084, 2.313, 18.024], [0.021, 3.772, 23.338], [5.547, 7.572, 17.038], [2.61, 5.524, 22.233], [1.166, 5.525, 23.757], [9.278, 0.276, 21.748], [9.848, 8.21, 17.768], [4.024, 7.27, 21.749], [6.419, 2.019, 23.759], [4.005, 0.17, 19.55], [10.075, 2.74, 17.735], [3.088, 3.375, 17.586], [7.878, 0.258, 19.567], [8.032, 2.189, 20.036], [1.807, 10.033, 16.181], [10.16, 5.694, 18.829], [6.728, 8.763, 15.646], [0.021, 7.272, 23.33], [2.765, 9.152, 20.123], [1.493, 7.273, 21.938], [3.976, 9.02, 23.706], [7.86, 9.021, 22.225], [7.435, 4.893, 16.295], [7.921, 8.834, 20.03], [6.744, 7.272, 21.938], [1.168, 9.019, 23.755], [8.655, 7.067, 19.254], [9.225, 9.023, 23.701], [3.974, 5.525, 23.711], [1.914, 7.596, 18.026], [4.248, 6.152, 17.82], [2.705, 1.366, 16.573], [1.568, 9.798, 13.107], [0.19, 9.787, 17.217], [9.532, 10.315, 15.992], [4.813, 1.523, 12.479], [3.753, 0.774, 15.101], [5.64, 7.992, 13.96], [1.838, 5.214, 16.184], [10.462, 4.217, 14.011], [0.25, 3.686, 16.058], [6.03, 4.371, 11.699], [5.899, 0.744, 19.56], [7.639, 10.391, 15.891], [7.364, 0.584, 17.571], [0.129, 6.753, 13.666], [8.896, 6.253, 13.881], [5.225, 2.24, 14.331], [9.82, 0.278, 18.742], [2.021, 3.811, 13.428], [3.0, 1.878, 20.107], [1.715, 2.765, 11.795]]}, "structure_after_r2SCAN": {"cell_angstrom": [10.5, 10.5, 29.0], "elements": "O O Si O O O O Si Si O O Si O O O Si O O Si Si Si O O Si O O O Si O O Si Si O O O O O Si Si O O O Si Si O O Si O O Si O O O O O O O O O Si O Si Si O O O O Si Si O O Si Hf O O O Hf Hf O O O Hf O Hf O Hf Hf O O Hf Hf O O O O Hf O O O O Hf Hf O Hf Hf O O O O O O O O O Hf Hf Hf Hf O O O O O Hf O O Hf O O O O Hf O O O Hf Hf O O O Hf O O O O Ti O Ti O O O In O O In O O Ti O Ti O In O In O O", "tags": "1000101110101100011011011111001100111011010100010001010111100101000010001122121211112122222221222112121221121122111212221221111111121222112212211111111111111111111111", "positions_angstrom": [[10.336, 3.694, 9.999], [0.514, 7.755, 8.035], [7.578, 5.099, 6.074], [5.448, 2.96, 7.428], [9.856, 1.485, 11.206], [6.96, 9.418, 5.857], [0.215, 9.695, 10.473], [9.102, 4.706, 10.247], [2.599, 0.582, 9.437], [1.35, 4.02, 5.49], [10.292, 8.063, 12.362], [0.034, 3.964, 6.474], [1.318, 1.567, 9.483], [4.361, 9.595, 12.962], [3.249, 5.728, 5.72], [6.077, 6.374, 8.328], [7.47, 6.648, 5.5], [9.663, 6.101, 9.611], [0.577, 2.428, 10.657], [3.808, 7.034, 6.484], [6.324, 3.502, 10.328], [7.71, 4.093, 9.694], [5.039, 7.69, 5.655], [-0.067, 1.791, 18.538], [1.498, 5.901, 12.506], [8.031, 10.194, 10.426], [6.644, 1.936, 10.356], [5.48, 5.907, 11.381], [6.71, 7.757, 7.761], [0.316, 5.029, 7.665], [6.69, 0.405, 9.83], [0.952, 9.029, 11.754], [4.504, 6.445, 7.858], [2.979, 3.756, 7.561], [7.555, 4.182, 14.344], [3.022, 0.189, 10.941], [8.784, 4.781, 11.834], [4.164, 3.02, 8.385], [8.669, 4.885, 13.417], [7.038, 6.922, 17.544], [4.05, 3.232, 5.237], [1.805, 6.013, 9.701], [5.555, 2.891, 5.822], [9.52, 0.26, 10.192], [9.461, 0.794, 8.668], [3.743, 1.508, 8.793], [9.966, 0.881, 7.138], [5.488, 10.146, 10.598], [0.534, 10.145, 6.826], [2.902, 4.169, 5.97], [2.411, 9.718, 8.565], [6.086, 6.318, 9.927], [6.595, 4.036, 5.31], [6.761, 1.258, 14.636], [0.008, 2.388, 6.862], [1.411, 2.582, 15.166], [6.127, 6.867, 12.471], [3.856, 6.009, 11.38], [2.165, 8.073, 11.242], [0.559, 6.25, 8.676], [9.084, 4.483, 5.908], [4.451, 0.2, 11.73], [1.488, 8.949, 7.48], [4.854, 3.778, 9.631], [8.576, 0.774, 6.328], [6.12, 1.372, 5.647], [6.996, 5.216, 7.609], [7.029, 0.372, 6.583], [2.327, 6.468, 11.18], [2.605, 8.134, 6.594], [6.599, 0.377, 8.207], [6.583, 7.89, 6.136], [3.641, 4.952, 16.115], [9.166, 5.472, 16.234], [5.931, 5.676, 23.496], [1.012, 0.428, 21.69], [3.128, 3.875, 19.347], [2.123, 9.175, 21.972], [5.369, 3.551, 16.144], [8.789, 3.926, 21.492], [7.391, 3.907, 17.705], [0.261, 6.738, 16.932], [0.394, 7.707, 15.108], [8.823, 4.027, 19.308], [3.489, 2.178, 23.46], [2.805, 9.785, 14.449], [-0.464, 0.425, 23.077], [3.542, 0.429, 21.496], [8.737, 2.178, 23.452], [2.126, 2.178, 21.981], [7.373, 5.675, 21.968], [8.736, 5.681, 23.448], [5.932, 9.171, 23.497], [5.477, 6.181, 15.506], [0.68, 2.176, 23.504], [4.787, 0.422, 23.081], [3.539, 3.925, 21.497], [2.352, 5.672, 19.822], [-0.135, 2.655, 19.856], [6.258, 3.923, 21.689], [3.016, 7.512, 19.17], [4.786, 7.423, 23.075], [1.2, 1.084, 17.826], [4.787, 3.924, 23.082], [7.375, 2.175, 21.974], [7.579, 5.592, 19.884], [5.001, 3.785, 19.066], [1.009, 3.926, 21.691], [4.477, 8.855, 18.42], [3.905, 8.308, 15.313], [8.786, 7.425, 21.485], [6.259, 0.424, 21.687], [3.973, 1.316, 17.506], [3.655, 4.139, 14.234], [5.844, 2.494, 17.917], [-0.466, 3.926, 23.08], [5.28, 7.799, 16.911], [2.123, 5.678, 21.974], [0.678, 5.678, 23.498], [8.79, 0.43, 21.49], [9.586, 8.374, 17.616], [3.537, 7.423, 21.49], [5.932, 2.172, 23.501], [3.667, 0.322, 19.329], [9.751, 2.9, 17.542], [2.784, 3.539, 17.323], [7.605, 0.398, 19.338], [7.565, 2.364, 19.755], [1.65, 10.215, 16.027], [9.854, 5.844, 18.705], [6.529, 8.969, 15.519], [-0.466, 7.425, 23.072], [2.378, 9.312, 19.875], [1.006, 7.426, 21.68], [3.489, 9.174, 23.447], [7.373, 9.174, 21.966], [7.157, 5.122, 16.158], [7.502, 8.984, 19.789], [6.257, 7.425, 21.679], [0.681, 9.172, 23.497], [8.353, 7.237, 19.102], [8.738, 9.176, 23.442], [3.487, 5.678, 23.452], [1.65, 7.771, 17.828], [4.016, 6.334, 17.656], [2.467, 1.608, 16.388], [1.475, 9.893, 13.008], [-0.008, 9.929, 17.015], [9.353, 10.503, 15.809], [4.775, 1.636, 12.346], [3.562, 1.068, 14.928], [5.487, 8.022, 13.9], [1.586, 5.409, 16.005], [10.23, 4.468, 13.885], [-0.009, 3.86, 15.906], [6.002, 4.368, 11.694], [5.579, 0.836, 19.316], [7.453, 10.591, 15.688], [7.134, 0.784, 17.354], [-0.014, 6.829, 13.608], [8.698, 6.479, 13.775], [5.109, 2.508, 14.154], [9.539, 0.398, 18.535], [1.807, 3.882, 13.366], [2.604, 2.042, 19.857], [1.673, 2.807, 11.733]]}, "run_times": ["melt and quench of 2 cells with the learned potential PET-MAD, 64 runs (166 atoms): 2,006 to 6,057 s each on 4 vCPUs (AMD EPYC, Intel Xeon).", "r²SCAN relaxation, 127 runs (166 atoms): 87 to 971 s each on 16 vCPUs (AMD EPYC, Intel Xeon).", "HSE06 single point, 4 runs (166 atoms): 554 to 1,938 s each on 16 vCPUs (AMD EPYC, Intel Xeon)."]}